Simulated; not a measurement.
{"formula": "Pt5ZnP", "space_group": "P4/mmm", "property": "Raman spectrum", "method": {"name": "harmonic modes at Γ, from force constants by perturbation theory in r²SCAN", "program": "The DFT code, with our own scripts for the modes and their symmetries", "known_error": "In our tests on 8 metals, half of 23 measured Raman lines were met within 2.1%, but three were 13 to 15% off."}, "notes": ["The lines' areas aren't calculated.", "The k-points can move a metal's low modes far: in our tests a denser mesh raised one by half in one metal, and made a large imaginary one real in another.", "The values leave out spin–orbit coupling."], "caution": "Some of these results are doubtful; see the notes after them.", "values": {"lines_allowed_by_symmetry": 4, "strongest_line_cm-1": null, "strongest_line_percent_of_area": null, "strongest_line_efficiency_1e-9_per_cm_per_sr": null, "total_efficiency_1e-9_per_cm_per_sr": null, "lines": [{"frequency_cm-1": 61, "symmetry": "Eg", "kinetic_energy_and_motion": "Pt 100%"}, {"frequency_cm-1": 123, "symmetry": "B1g", "kinetic_energy_and_motion": "Pt 100%"}, {"frequency_cm-1": 134, "symmetry": "A1g", "kinetic_energy_and_motion": "Pt 100%"}, {"frequency_cm-1": 177, "symmetry": "Eg", "kinetic_energy_and_motion": "Pt 100%"}], "optical_modes_by_where_symmetry_allows_them": {"Raman": "A1g + B1g + 2Eg", "infrared": "3A2u + 4Eu", "neither Raman nor infrared": "B2u"}}, "structure": {"cell": {"a": 3.888, "c": 6.944}, "sites": [["Pt", "1a", 0, 0, 0], ["Pt", "4i", 0, 0.5, 0.2908], ["Zn", "1c", 0.5, 0.5, 0], ["P", "1b", 0, 0, 0.5]], "relaxed_in": "r²SCAN", "starting_structure": "a calculated one from the Materials Project"}, "ground_state": {"method": "r²SCAN", "program": "dft", "energy_above_hull_meV_per_atom": 0, "magnetic_order": "none"}, "notes_on_the_results": {"notes": ["In r²SCAN the crystal has no gap, so any laser would be in resonance.", "A separate calculation of its harmonic spectrum, by frozen waves, found no imaginary mode at its own wavevectors."]}, "run_times": {"this_property": ["r²SCAN DFPT Γ-point phonons with their ground state (7 atoms, 810 k-points): 6.5 min on 16 vCPUs (AMD EPYC)."]}}